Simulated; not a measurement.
{"material": "HfO2 with Gd on 12.5% of the cation sites and compensating vacancies on 3.12% of the O sites, as a (001) film at +2% biaxial strain", "series": ["HfO2 with 2n Gd on cation sites and n anion vacancies, in a cell of 32 formula units, as a (001) film at +2% strain: the number n changes", "Fluorite oxides with 4 Gd on cation sites and 2 anion vacancies, in a cell of 32 formula units, as a (001) film at +2% strain: the host changes", "HfO2 with 4 X on cation sites and 2 anion vacancies, in a cell of 32 formula units, as a (001) film at +2% strain: the element X changes", "HfO2 with 4 Gd on cation sites and 2 anion vacancies, in a cell of 32 formula units, as a (001) film: the strain changes"], "method": "Plane-wave PAW DFT in our DFT code, with static nuclei, in a neutral periodic cell of 32 formula units, Hf28Gd4O62. Structures were searched with the learned potential PET-MAD, which also proposed the steps, and relaxed on r²SCAN+rVV10's forces at the k-point (¼, ¼, ¼). Values in r²SCAN, PBEsol and LDA are each relaxed again in that functional, on its own lattice, and HSE06's are single points on the r²SCAN+rVV10 structures. Energies, gaps and charges are taken on four k-points that include Γ, after a search for lower electronic states, which also tries spin in the main method, and in the others if the gap is narrow. A gap is between the last filled and the first empty level there, a defect's included. The smooth cutoff is centred at 570 eV, or 510 eV in HSE06. The film is a bulk cell with no surfaces, whose plane is held at this strain from the same composition's stress-free polar phase (positive is tensile). It can stretch and shear out of that plane. The polar phase's long axis is a, its polar and spacer layers alternate along b, and its polar axis is c. Space groups are those of the pure oxides. Each phase was tested for a plateau by relaxing its atoms further, towards 0.001 eV/Å, and then its cell if they moved, and any fall of over 0.5 meV per formula unit was kept. The cations are in one fixed quasi-random arrangement. The 4f shell of Gd is held in the core. Coordinations are Hoppe's effective ones, with their weighted bond lengths. PET-MAD tried each compensating vacancy or guest anion on each site in turn, separately in each stress-free phase. With several such vacancies that reaches only a few of their arrangements, so a phase's lowest one may lie several to tens of meV per formula unit under the one that is given. The search for the tetragonal phase leans against forms in which Hf and Zr lose their eighth bond, and of two searches for a sevenfold phase, one that keeps it whole is preferred to one that half collapses. Each rival phase is clamped to the same plane, in the lowest of the orientations that fit it best. The polar phase has the film's named orientation, and is listed again in its own lowest one, which is the fair match for its rivals. Lattices are in the first one's axes. The orientations that are tried follow the pure phase's shape and symmetry, so with dopants or vacancies an untried one can lie lower. The other methods keep the main one's orientations, which needn't be their lowest, as the functionals differ in how far they favour a denser one. A phase that wasn't found may last in an orientation that fits less well. Two cells' levels are lined up by the mean electrostatic potential at their O atoms. There is no vibrational, surface or interface energy.", "known_errors": ["The checks against measurements give mean differences, for r²SCAN+rVV10 unless another method is named. Our marks were set beforehand. A value's is in brackets, and changes between compositions or stresses have to be within 50% of their size, with 80% going the right way.", "The polar phase's lattice constants, against measured ones of HfO2 with Ce, Y or Zr and of ZrO2: 0.6% off on 16 values (mark 1%). This met our marks.", "The HSE06 gap, against a film of Hf0.5Zr0.5O2: 6% too high on 1 value (mark 10%). This met our marks.", "The tetragonal phase's energy over the monoclinic's at 0 K, against the heats of that change in hot HfO2 and ZrO2: 28% too high on 2 values (mark 30%); the change is 98% off. This missed our marks.", "Whether the dopants with which one lab found a high remanent polarisation (Y, La, Sr, Ba, Nd, Sm and Er) favour polar over monoclinic HfO2, at 6.25%, more than those with a low one (Al, Ga, In, Mg, Co and Ni): 42 of 42 pairs go the right way. This met our marks. The order within either group wasn't tested.", "Which way HfO2's phases move with more Y, Sr, Ba, Mg or Ce, against experiment: 5 of 6 go the right way. This met our marks. The wrong one is Mg's.", "Other dopants weren't checked, nor the effects of vacancies or strain.", "VASP's r²SCAN+rVV10 differs by 6% on 23 energies (of 36 meV per formula unit on average).", "In undoped crystals, on 33 energies (of 47 meV per formula unit on average), the differences from the RPA are 6% for r²SCAN+rVV10, 33% for r²SCAN, 13% for PBEsol, 35% for LDA and 50% for HSE06.", "A doped cell's stress-free phases are searched twice, the second time harder. So a lower form may remain.", "Another quasi-random arrangement of the dopants changed 84 energies between phases by 24% on average, and 28 meV per formula unit at most."], "doubts": ["Some of these results are doubtful; see the notes after them."], "energy_over_the_polar_phase_meV_per_formula_unit": {"monoclinic (P2₁/c)": {"r²SCAN+rVV10": -46.0, "PBEsol": -59.2, "LDA": -49.2, "HSE06": -59.7, "methods_agree_on_the_sign": "yes among these, but the polar phase isn't kept in r²SCAN"}, "antipolar orthorhombic (Pbca)": {"r²SCAN+rVV10": -18.7, "PBEsol": -15.9, "LDA": -19.0, "HSE06": -8.2, "methods_agree_on_the_sign": "yes among these, but the polar phase isn't kept in r²SCAN"}, "tetragonal (P4₂/nmc)": {"r²SCAN+rVV10": 0.7, "PBEsol": -5.1, "LDA": -5.0, "HSE06": -4.8, "methods_agree_on_the_sign": "too close to tell among these, but the polar phase isn't kept in r²SCAN"}, "best-oriented polar": {"r²SCAN+rVV10": -17.1, "PBEsol": -15.8, "LDA": -16.4, "HSE06": -11.8, "methods_agree_on_the_sign": "yes among these, but the polar phase isn't kept in r²SCAN"}}, "lowest_of_these": {"r²SCAN+rVV10": "monoclinic", "PBEsol": "monoclinic", "LDA": "monoclinic", "HSE06": "monoclinic"}, "changes": {"from": "HfO2 with Gd on 12.5% of the cation sites and compensating vacancies on 3.12% of the O sites, as a (001) film at 0% biaxial strain", "the monoclinic (P2₁/c) phase's energy over that of the polar phase in the film's named orientation, in meV per formula unit": {"r²SCAN+rVV10": -36.6, "PBEsol": -36.3, "LDA": -37.3, "HSE06": -32.5, "methods_agree_on_the_sign": "yes among these, but the polar phase isn't kept in r²SCAN"}, "the antipolar orthorhombic (Pbca) phase's energy over that of the polar phase in the film's named orientation, in meV per formula unit": {"r²SCAN+rVV10": -15.2, "PBEsol": -14.3, "LDA": -17.3, "HSE06": -7.4, "methods_agree_on_the_sign": "yes among these, but the polar phase isn't kept in r²SCAN"}, "the tetragonal (P4₂/nmc) phase's energy over that of the polar phase in the film's named orientation, in meV per formula unit": {"LDA": 0.2, "HSE06": -5.0, "methods_agree_on_the_sign": "too close to tell among these, but the polar phase isn't kept in r²SCAN", "note": "In the other case the tetragonal cell has lost many of its eighth bonds."}, "the best-oriented polar phase's energy over that of the polar phase in the film's named orientation, in meV per formula unit": {"r²SCAN+rVV10": -17.1, "PBEsol": -15.8, "LDA": -16.4, "HSE06": -11.8, "methods_agree_on_the_sign": "yes among these, but the polar phase isn't kept in r²SCAN"}, "the polar phase's gap, in eV": {"r²SCAN+rVV10": -0.03, "PBEsol": -0.03, "LDA": -0.08, "HSE06": -0.03, "methods_agree_on_the_sign": "too close to tell among these, but the polar phase isn't kept in r²SCAN"}, "the polar phase's last filled and first empty levels, in eV": {"HSE06": [-0.05, -0.09]}}, "phases": {"polar orthorhombic (Pca2₁)": {"search": "PET-MAD relaxed 1 start, of which 0 kept this phase, and r²SCAN+rVV10 refined 1.", "r²SCAN+rVV10": {"a_b_c_A": [5.361, 5.166, 5.06], "angles_deg": [89.4, 90.6, 90.0], "volume_per_cation_site_A3": 35.03, "by_element": {"Gd": {"coordination": 6.7, "bond_A": 2.335, "bader_charge_e": 2.21}, "Hf": {"coordination": 6.4, "bond_A": 2.133, "bader_charge_e": 2.72}, "O": {"coordination": 3.3, "bond_A": 2.147, "bader_charge_e": -1.37}}, "mean_anion_shifts_from_fluorite_A": {"tetragonal_along_a": 0.338, "polar_along_c": 0.232, "antipolar_along_c": 0.244}, "mean_stress_in_the_plane_GPa": 7.4, "rms_shift_from_the_pure_phase_A": 0.19}, "PBEsol": {"a_b_c_A": [5.355, 5.165, 5.055], "angles_deg": [89.4, 90.6, 90.0]}, "LDA": {"a_b_c_A": [5.302, 5.124, 5.005], "angles_deg": [89.4, 90.3, 90.0]}, "gap_eV": {"r²SCAN+rVV10": 4.22, "PBEsol": 3.79, "LDA": 3.73, "HSE06": 5.36}, "lowest_sites_found": [{"what": "anion vacancy", "bonded_sites": ["Gd", "Hf", "Hf"], "nearest_dopant_A": 2.1, "nearest_vacancy_A": 5.9}, {"what": "anion vacancy", "bonded_sites": ["Hf", "Hf", "Hf"], "nearest_dopant_A": 3.4, "nearest_vacancy_A": 5.9}]}, "monoclinic (P2₁/c)": {"search": "PET-MAD relaxed 18 starts, of which 18 kept this phase, and r²SCAN+rVV10 refined 2.", "r²SCAN+rVV10": {"a_b_c_A": [5.361, 5.166, 5.157], "angles_deg": [89.9, 99.1, 90.0], "volume_per_cation_site_A3": 35.26, "by_element": {"Gd": {"bond_A": 2.304, "bader_charge_e": 2.2}, "Hf": {"coordination": 6.5, "bond_A": 2.12, "bader_charge_e": 2.71}, "O": {"coordination": 3.3, "bond_A": 2.135, "bader_charge_e": -1.37}}, "mean_stress_in_the_plane_GPa": 0.2}, "r²SCAN": {"a_b_c_A": [5.379, 5.179, 5.174], "angles_deg": [89.9, 99.2, 90.0]}, "PBEsol": {"a_b_c_A": [5.355, 5.165, 5.161], "angles_deg": [89.9, 99.4, 90.0]}, "LDA": {"a_b_c_A": [5.302, 5.124, 5.116], "angles_deg": [89.9, 99.4, 90.0]}, "gap_eV": {"r²SCAN+rVV10": 4.2, "r²SCAN": 4.25, "PBEsol": 3.71, "LDA": 3.68, "HSE06": 5.31}, "last_filled_and_first_empty_levels'_shifts_from_the_polar_phase_eV": {"HSE06": [0.04, -0.01]}, "lowest_sites_found": [{"what": "anion vacancy", "bonded_sites": ["Gd", "Hf", "Hf"], "nearest_dopant_A": 2.1, "nearest_vacancy_A": 5.5}, {"what": "anion vacancy", "bonded_sites": ["Hf", "Hf", "Hf"], "nearest_dopant_A": 3.6, "nearest_vacancy_A": 5.5}]}, "antipolar orthorhombic (Pbca)": {"search": "PET-MAD relaxed 18 starts, of which 18 kept this phase, and r²SCAN+rVV10 refined 1.", "r²SCAN+rVV10": {"a_b_c_A": [5.361, 5.166, 4.987], "angles_deg": [89.8, 90.7, 90.0], "volume_per_cation_site_A3": 34.53, "by_element": {"Gd": {"coordination": 6.7, "bond_A": 2.327, "bader_charge_e": 2.21}, "Hf": {"bond_A": 2.137, "bader_charge_e": 2.72}, "O": {"coordination": 3.3, "bond_A": 2.148, "bader_charge_e": -1.37}}, "mean_stress_in_the_plane_GPa": 5.8}, "r²SCAN": {"a_b_c_A": [5.379, 5.179, 5.003], "angles_deg": [89.8, 90.8, 90.0]}, "PBEsol": {"a_b_c_A": [5.355, 5.165, 4.985], "angles_deg": [89.8, 90.7, 90.0]}, "LDA": {"a_b_c_A": [5.302, 5.124, 4.942], "angles_deg": [89.8, 90.7, 90.0]}, "gap_eV": {"r²SCAN+rVV10": 4.35, "r²SCAN": 4.48, "PBEsol": 3.89, "LDA": 3.81, "HSE06": 5.48}, "last_filled_and_first_empty_levels'_shifts_from_the_polar_phase_eV": {"HSE06": [-0.03, 0.1]}, "lowest_sites_found": [{"what": "anion vacancy", "bonded_sites": ["Gd", "Hf", "Hf"], "nearest_dopant_A": 2.0, "nearest_vacancy_A": 5.2}, {"what": "anion vacancy", "bonded_sites": ["Hf", "Hf", "Hf"], "nearest_dopant_A": 3.5, "nearest_vacancy_A": 5.2}]}, "tetragonal (P4₂/nmc)": {"search": "PET-MAD relaxed 19 starts, of which 19 kept this phase, and r²SCAN+rVV10 refined 3.", "r²SCAN+rVV10": {"a_b_c_A": [5.361, 5.166, 5.079], "angles_deg": [90.2, 92.7, 90.0], "volume_per_cation_site_A3": 35.13, "by_element": {"Gd": {"coordination": 6.8, "bond_A": 2.346, "bader_charge_e": 2.21}, "Hf": {"coordination": 6.3, "bond_A": 2.131, "bader_charge_e": 2.72}, "O": {"coordination": 3.3, "bond_A": 2.15, "bader_charge_e": -1.37}}, "mean_stress_in_the_plane_GPa": 6.8, "rms_shift_from_the_pure_phase_A": 0.39, "share_of_Hf_and_Zr_with_eight_bonds_of_those_that_vacancies_allow": 0.05}, "r²SCAN": {"a_b_c_A": [5.379, 5.179, 5.1], "angles_deg": [90.1, 93.0, 90.0]}, "PBEsol": {"a_b_c_A": [5.355, 5.165, 5.084], "angles_deg": [90.1, 93.2, 90.0]}, "LDA": {"a_b_c_A": [5.302, 5.124, 5.034], "angles_deg": [90.2, 93.0, 90.0]}, "gap_eV": {"r²SCAN+rVV10": 4.68, "r²SCAN": 4.71, "PBEsol": 4.16, "LDA": 4.12, "HSE06": 5.84}, "last_filled_and_first_empty_levels'_shifts_from_the_polar_phase_eV": {"HSE06": [0.06, 0.54]}, "lowest_sites_found": [{"what": "anion vacancy", "bonded_sites": ["Hf", "Hf", "Hf", "Hf"], "nearest_dopant_A": 4.2}, {"what": "anion vacancy", "bonded_sites": ["Hf", "Hf", "Hf", "Hf"], "nearest_dopant_A": 4.4}]}, "best-oriented polar": {"search": "PET-MAD relaxed 18 starts, of which 17 kept this phase, and r²SCAN+rVV10 refined 1.", "r²SCAN+rVV10": {"a_b_c_A": [5.361, 5.166, 5.01], "angles_deg": [89.4, 89.9, 90.0], "volume_per_cation_site_A3": 34.69, "by_element": {"Gd": {"coordination": 6.8, "bond_A": 2.332, "bader_charge_e": 2.21}, "Hf": {"coordination": 6.4, "bond_A": 2.13, "bader_charge_e": 2.72}, "O": {"coordination": 3.3, "bond_A": 2.144, "bader_charge_e": -1.37}}, "mean_stress_in_the_plane_GPa": 4.9}, "r²SCAN": {"a_b_c_A": [5.379, 5.179, 5.028], "angles_deg": [89.4, 89.9, 90.0]}, "PBEsol": {"a_b_c_A": [5.355, 5.165, 5.007], "angles_deg": [89.4, 89.9, 90.0]}, "LDA": {"a_b_c_A": [5.302, 5.124, 4.963], "angles_deg": [89.4, 89.9, 90.0]}, "gap_eV": {"r²SCAN+rVV10": 4.25, "r²SCAN": 4.33, "PBEsol": 3.82, "LDA": 3.78, "HSE06": 5.39}, "last_filled_and_first_empty_levels'_shifts_from_the_polar_phase_eV": {"HSE06": [-0.01, 0.02]}}, "non-polar orthorhombic (Pbcn)": {"not_found": "It wasn't found without stress, so it wasn't tried as a film."}}, "r²SCAN+rVV10_structure_of_the_polar_phase": {"cell_A": [[10.722, 0.0, 0.0], [0.0, 10.333, 0.0], [-0.109, 0.101, 10.119]], "fractional_positions": {"Gd": "0.0092 0.0022 0.0004; 0.2374 0.5152 0.2674; 0.5036 0.5111 0.4966; 0.4875 0.7461 0.7501", "Hf": "0.0171 0.0100 0.4964; 0.9850 0.2452 0.2482; 0.9781 0.2473 0.7561; 0.0179 0.5076 0.0030; 0.0101 0.5052 0.5071; 0.9831 0.7428 0.2495; 0.9788 0.7376 0.7486; 0.2346 0.0064 0.2520; 0.2311 0.0009 0.7449; 0.2574 0.2274 0.9778; 0.2660 0.2426 0.5013; 0.2314 0.5081 0.7530; 0.2653 0.7399 0.0021; 0.2419 0.7441 0.5151; 0.5171 0.0060 0.9992; 0.5312 0.0323 0.5115; 0.5013 0.2329 0.2483; 0.4872 0.2506 0.7592; 0.5172 0.5048 0.9939; 0.4929 0.7389 0.2305; 0.7409 0.0044 0.2499; 0.7372 0.0057 0.7517; 0.7656 0.2440 0.0031; 0.7751 0.2470 0.4969; 0.7342 0.5087 0.2510; 0.7329 0.5085 0.7468; 0.7680 0.7341 0.9930; 0.7635 0.7425 0.4954", "O": "0.1480 0.1481 0.1234; 0.1182 0.1482 0.3712; 0.1464 0.1316 0.6155; 0.1187 0.1452 0.8616; 0.0729 0.4037 0.1773; 0.1757 0.4115 0.4564; 0.0632 0.4085 0.6883; 0.1837 0.4041 0.9366; 0.1298 0.6536 0.1249; 0.1038 0.6444 0.3842; 0.1231 0.6402 0.6318; 0.1119 0.6360 0.8760; 0.0730 0.9067 0.1919; 0.1836 0.9117 0.4245; 0.0711 0.8971 0.6663; 0.1853 0.8937 0.9096; 0.3900 0.1362 0.1178; 0.3804 0.0883 0.3737; 0.4034 0.1367 0.6163; 0.3626 0.0987 0.8661; 0.3926 0.3490 0.3669; 0.3172 0.3461 0.6764; 0.4244 0.3400 0.9316; 0.3931 0.6044 0.1265; 0.3686 0.6773 0.3805; 0.3577 0.6103 0.6272; 0.3597 0.6024 0.8829; 0.3241 0.8513 0.1756; 0.3293 0.8696 0.6424; 0.4308 0.8418 0.9440; 0.6424 0.1360 0.1249; 0.6254 0.1502 0.3755; 0.6498 0.1492 0.6232; 0.6092 0.1392 0.8752; 0.5626 0.4015 0.1687; 0.6807 0.4015 0.4171; 0.5685 0.4084 0.6862; 0.6782 0.4003 0.9240; 0.6360 0.6379 0.1201; 0.6172 0.6527 0.3637; 0.6420 0.6415 0.6192; 0.6244 0.6326 0.8770; 0.5697 0.9120 0.1776; 0.6675 0.9065 0.4227; 0.5747 0.9263 0.6721; 0.6778 0.9032 0.9232; 0.8829 0.1170 0.1328; 0.8669 0.1060 0.3783; 0.8973 0.1109 0.6262; 0.8536 0.1182 0.8723; 0.8180 0.3484 0.1767; 0.9340 0.3431 0.4233; 0.8206 0.3478 0.6705; 0.9326 0.3404 0.9323; 0.8857 0.6089 0.1233; 0.8602 0.6076 0.3736; 0.8819 0.6099 0.6232; 0.8656 0.5968 0.8730; 0.8206 0.8460 0.1677; 0.9258 0.8465 0.4223; 0.8172 0.8451 0.6706; 0.9215 0.8290 0.9151"}}, "notes_on_the_results": {"doubts": ["In r²SCAN, the polar phase distorted past our own limits for counting it as that phase, or changed its variant. It ended 0.27 Å rms from the pure polar phase, with 5 atoms over 0.7 Å from its sites, and 25% of the way to the monoclinic phase.", "The cell that is listed as tetragonal is so only on average. It has distorted with the cell's own period, and only 5% of the Hf and Zr that could have eight bonds keep them. An undistorted tetragonal phase would lie higher."]}, "run_times": ["one phase's search with PET-MAD, and its r²SCAN+rVV10 relaxations in our DFT code, 4 runs (94 atoms): 1,795 to 2,089 s each on 4 vCPUs (AMD EPYC, Intel Xeon).", "one phase's search with PET-MAD, and its r²SCAN+rVV10 relaxations in our DFT code, 6 runs (94 atoms): 2,212 to 5,699 s each on 8 vCPUs (AMD EPYC).", "tighter r²SCAN+rVV10 relaxations of the phases in our DFT code, 6 runs (94 atoms): 68 to 122 s each on 8 vCPUs (AMD EPYC 9755, Intel Xeon).", "one phase's r²SCAN+rVV10 relaxations in our DFT code as a clamped film, with starts and steps from PET-MAD, 5 runs (94 atoms): 207 to 961 s each on 8 vCPUs (AMD EPYC 9755, Intel Xeon).", "r²SCAN+rVV10 single points in our DFT code, with a search for lower electronic states and Bader charges (94 atoms): 2,682 s on 8 vCPUs (AMD EPYC 9755).", "the phases, bands and saddle relaxed again in r²SCAN, in our DFT code, with steps from PET-MAD (94 atoms): 633 s on 8 vCPUs (AMD EPYC 9755).", "tighter r²SCAN relaxations of the phases in our DFT code (94 atoms): 363 s on 8 vCPUs (AMD EPYC 9755).", "r²SCAN single points in our DFT code, with a search for lower electronic states (94 atoms): 596 s on 8 vCPUs (AMD EPYC 9755).", "the phases, bands and saddle relaxed again in PBEsol, in our DFT code, with steps from PET-MAD (94 atoms): 2,168 s on 8 vCPUs (AMD EPYC 9755).", "tighter PBEsol relaxations of the phases in our DFT code (94 atoms): 251 s on 8 vCPUs (AMD EPYC 9755).", "PBEsol single points in our DFT code, with a search for lower electronic states (94 atoms): 652 s on 8 vCPUs (AMD EPYC 9755).", "the phases, bands and saddle relaxed again in LDA, in our DFT code, with steps from PET-MAD (94 atoms): 2,098 s on 8 vCPUs (AMD EPYC 9755).", "tighter LDA relaxations of the phases in our DFT code (94 atoms): 247 s on 8 vCPUs (AMD EPYC 9755).", "LDA single points in our DFT code, with a search for lower electronic states (94 atoms): 602 s on 8 vCPUs (AMD EPYC 9755).", "HSE06 single points in our DFT code, with a search for lower electronic states (94 atoms): 84 s on one H100."]}